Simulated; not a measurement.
{"formula": "SrRh6SiAs3", "space_group": "P-6m2", "property": "electric field gradients and quadrupole couplings", "method": {"name": "r²SCAN", "program": "dft", "known_error": "In our tests on 74 crystals, 83 quadrupole couplings of various elements lay typically 10% from the measured ones, and within 25% four times in five, though small ones can be far off."}, "notes": ["The gradients are for atoms at rest. Vzz is the tensor's principal value of largest size. A coupling is the size of eQVzz/h, for the isotope's tabulated quadrupole moment Q (Stone, IAEA, INDC(NDS)-0833, 2021). A site's number counts its element's sites in the structure's order."], "caution": "Some of these results are doubtful; see the notes after them.", "structure": {"cell": {"a": 7.194, "c": 3.801}, "sites": [["Sr", "1a", 0, 0, 0], ["Rh", "3j", 0.5324, 0.4676, 0], ["Rh", "3k", 0.2051, 0.7949, 0.5], ["Si", "1c", "1/3", "2/3", 0], ["As", "3k", 0.8085, 0.1915, 0.5]], "relaxed_in": "r²SCAN", "starting_structure": "a calculated one from the Open Quantum Materials Database"}, "values": {"sites": {"Sr": {"Vzz_1e21_V_per_m2": -1.58, "asymmetry": 0.0, "isotope": "87Sr", "quadrupole_coupling_size_MHz": 11.7, "highest_NQR_line_MHz": 1.94}, "Rh1": {"Vzz_1e21_V_per_m2": -4.18, "asymmetry": 0.32}, "Rh2": {"Vzz_1e21_V_per_m2": -1.72, "asymmetry": 0.44}, "Si": {"Vzz_1e21_V_per_m2": -0.4, "asymmetry": 0.0}, "As": {"Vzz_1e21_V_per_m2": 5.16, "asymmetry": 0.67, "Vzz_axis": "at right angles to c", "isotope": "75As", "quadrupole_coupling_size_MHz": 38.8, "highest_NQR_line_MHz": 20.8}}}, "ground_state": {"method": "r²SCAN", "program": "dft", "energy_above_hull_meV_per_atom": 0, "magnetic_order": "none"}, "notes_on_the_results": {"notes": ["By Löwdin's projections, As's p orbital along the axis of Vzz holds 1.09 electrons, and the two across it 1.17 each on average. These counts move charge from anions to cations, so they compare only between sites with like neighbours, and to about 0.03 electron. In our tests an imbalance of under 0.2 electron followed the gradient poorly.", "At Sr, Rh1, Rh2 and Si, a coarser mesh of k-points may change the gradient by up to a quarter, or by 0.04 × 10²¹ V/m² where it is small."]}, "run_times": {"this_property": ["r²SCAN single point with electric field gradients (11 atoms, 1,377 k-points): 15 s on 16 vCPUs (AMD EPYC).", "r²SCAN single point with electric field gradients (11 atoms, 637 k-points): 36 s on 4 vCPUs (AMD EPYC).", "r²SCAN single point (11 atoms, 637 k-points): 37 s on 4 vCPUs (AMD EPYC).", "Together these used 8.9 vCPU-minutes."]}}